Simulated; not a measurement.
{"formula": "NaBaTiNbO6", "space_group": "F-43m", "property": "orbital make-up of the electronic states", "method": {"name": "r²SCAN, with Löwdin's projections of the states", "program": "our DFT code", "known_error": "In our tests on 61 crystals, our DFT code and VASP agreed within 0.05 eV on a centre and 1 point on a share nine times in ten, but another choice of orbitals often changes a share by 10 to 60% of itself, and typically moves a centre by 0.1 eV, or by 0.3 for an early metal's d and 0.7 for a metal's p."}, "notes": ["Our DFT code projects the states on free atoms' orbitals, made orthogonal by Löwdin's method, and our own script averages over energy, so counts and shares are approximate.", "A shell's centre is the mean energy of the middle 80% of its filled states, over all its element's atoms, and its marks are the means around their 10% and 90% points. Its count includes its share of the bonds, so a formally empty shell has one too.", "What a shell has below the lowest energy that is counted, as in the 2s bands of N, O and F, is left out, so its count can be short.", "Energies are from the valence-band top, and states are counted down to −12 eV, or −17 for Ba 5p. A shell may have gaps between its marks, so its centre is a mean and needn't be a level. Weight in a distant band can pull a mark far out, and the centre too.", "The shares of the highest filled and the lowest empty state are means over any states that are degenerate with them. Those within 0.3 eV can differ, since a flatter band nearby can outweigh that state.", "The rest of the states lies in shells that aren't named, such as most elements' outer s, or in no orbital, as between the atoms. Most metals' empty p shells aren't projected on, so their neighbours' counts and shares take in part of that weight.", "The empty d shell of Ba is projected on for the shares, and not for the counts.", "The d shell of Ba is wide enough to take in part of the neighbours' states, so its weight in the filled states can be too high.", "These states are calculated without spin–orbit coupling, which would split Ba 5p.", "The remaining notes are on the crystal's structure and ground state.", "The gap in r²SCAN is typically 20 to 30% too narrow, by our tests."], "structure": {"cell": {"a": 7.941}, "sites": [["Na", "4a", 0, 0, 0], ["Ba", "4b", 0.5, 0.5, 0.5], ["Ti", "4c", 0.25, 0.25, 0.25], ["Nb", "4d", 0.75, 0.75, 0.75], ["O", "24g", 0.0012, 0.25, 0.25]], "relaxed_in": "r²SCAN", "starting_structure": "a calculated one from the Materials Project"}, "values": {"filled_shells": {"Ba 5p": {"electrons_per_atom": 5.9, "centre_eV": -10.06, "lower_mark_eV": -10.4, "upper_mark_eV": -7.5}, "Ti 3d": {"electrons_per_atom": 2.0, "centre_eV": -3.21, "lower_mark_eV": -4.7, "upper_mark_eV": -1.7}, "Nb 4d": {"electrons_per_atom": 2.6, "centre_eV": -3.69, "lower_mark_eV": -4.9, "upper_mark_eV": -2.1}, "O 2p": {"electrons_per_atom": 5.0, "centre_eV": -2.22, "lower_mark_eV": -4.3, "upper_mark_eV": -0.6}}, "shares_within_0.3_eV_of_the_valence_band_top_percent": {"O 2p": 99, "the rest": 1}, "shares_within_0.3_eV_of_the_conduction_band_bottom_percent": {"Ti 3d": 56, "Nb 4d": 38, "O 2p": 3, "Ba 5d": 1, "the rest": 1}, "shares_of_the_highest_filled_state_percent": {"O 2p": 99, "the rest": 1}, "shares_of_the_lowest_empty_state_percent": {"Ti 3d": 57, "Nb 4d": 40, "Ba 5d": 3, "the rest": 1}}, "ground_state": {"method": "r²SCAN", "program": "our DFT code", "energy_above_hull_meV_per_atom": 25, "magnetic_order": "none"}, "notes_on_the_results": {"notes": ["The highest energy at which Ba 5p holds most of the states is −9.64 eV, and the next band begins 4.50 eV above that."]}, "run_times": {"this_property": ["Our DFT code, r²SCAN single point with density of states, 2 runs (10 atoms, 6×6×6 k-mesh, 12×12×12 k-mesh for the density of states): 30 s each on 4 vCPUs (Intel Xeon).", "Of these, the runs added for the analysis of the shells (methods run: r²SCAN) used 2.0 vCPU-minutes.", "Of these, the runs added for the analysis of the band edges (methods run: r²SCAN) used 2.0 vCPU-minutes.", "A calculation may also rest on runs that weren't added for it."]}}